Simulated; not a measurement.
{"formula": "Fe2SiO4", "space_group": "R-3", "property": "magnetic ordering temperature, exchange couplings and magnons", "method": {"name": "r²SCAN+U (U = 2.5 eV on Fe) fit to collinear orders' energies, with a classical Monte Carlo", "program": "The DFT code and UppASD 6.0.2", "known_error": "On oxides and fluorides with a U it was mostly too low, and came within a quarter of the measured ordering temperature for 7 of 9 in our first test but only 1 of 11 in a second, where it gave 0.1 to 2 times the measured one, and it was far too high for a ferromagnetic iodide."}, "notes": ["These values belong to the calculated collinear order, which may well not be the real one, and another order would have others.", "The couplings are from the energies of collinear orders, with the relaxed crystal held. 27 runs were made, in cells of up to 56 atoms. The k-meshes have 16 to 32 points.", "The model leaves out anisotropy, which can hold a collinear order against a small gain.", "The Curie–Weiss temperature is much rougher than an ordering temperature, and can have the wrong sign where couplings compete.", "A coupling's neighbours are the number of such pairs that an atom of its first site has, on average.", "With the same couplings, quantum spins S would have mean-field and Curie–Weiss temperatures (S + 1)/S times as large as these classical ones.", "With a U the couplings and magnons may still be too strong. Classical spins order too low, which can hide that in the temperature.", "An element's sites are numbered as they come in the structure.", "The remaining notes are on the crystal's structure and ground state.", "The measured crystal that matches it was made under high pressure, and may be only metastable at normal pressure.", "A real form can lie above another if it is made at high pressure or temperature. DFT can also misrank two forms, as r²SCAN puts rutile above anatase, and hcp Co above bcc.", "In our tests on oxides, the gap in r²SCAN with a U missed measured ones by 0.5 eV on average, and was about as often too wide as too narrow.", "r²SCAN+U can choose the wrong magnetic order, or give one to a crystal that really has none.", "With a U, an order of the d orbitals can distort a crystal far more than it really does."], "caution": "Some of these results are doubtful; see the notes after them.", "values": {"neel_temperature_K": null, "mean_field_temperature_K": null, "curie_weiss_temperature_K": -4.1, "model_keeps_the_order": false, "magnon_bandwidth_meV": null, "mean_spins_with_what_they_induce_μB": {"Fe1": 4.0, "Fe2": 4.0}, "chief_couplings": [{"pair": "Fe2–Fe2", "distance_Å": 2.91, "neighbours": 4, "spins": "parallel", "J_meV": 2.52}, {"pair": "Fe2–Fe2", "distance_Å": 5.04, "neighbours": 4, "spins": "parallel", "J_meV": 0.25}, {"pair": "Fe2–Fe2", "distance_Å": 5.82, "neighbours": 2, "spins": "parallel", "J_meV": -0.46}, {"pair": "Fe2–Fe2", "distance_Å": 5.85, "neighbours": 4, "spins": "opposed", "J_meV": -0.96}, {"pair": "Fe2–Fe2", "distance_Å": 6.53, "neighbours": 4, "spins": "opposed", "J_meV": -0.33}, {"pair": "Fe1–Fe2", "distance_Å": 2.91, "neighbours": 3, "spins": "opposed", "J_meV": -0.83}, {"pair": "Fe1–Fe2", "distance_Å": 2.93, "neighbours": 3, "spins": "parallel", "J_meV": -0.83}, {"pair": "Fe1–Fe2", "distance_Å": 6.51, "neighbours": 6, "spins": "half opposed", "J_meV": -0.3}, {"pair": "Fe1–Fe1", "distance_Å": 5.82, "neighbours": 6, "spins": "parallel", "J_meV": -0.94}]}, "measured": ["The measured Néel temperature is 11.8 K, from a heat capacity peak (quoted by Piekarz et al., arXiv:1007.2340, 2010).", "Measured on Fe2SiO4 (fayalite, Pnma): Curie-Weiss temperature -37 K."], "structure": {"cell": {"a": 5.819, "c": 14.362}, "sites": [["Fe", "3a", 0, 0, 0], ["Fe", "9d", 0.5, 0, 0.5], ["Si", "6c", 0, 0, 0.375], ["O", "6c", 0, 0, 0.2604], ["O", "18f", 0.0243, 0.5063, 0.2529]], "relaxed_in": "r²SCAN+U (U = 2.5 eV on Fe)", "starting_structure": "a measured one from the Crystallography Open Database"}, "ground_state": {"method": "r²SCAN+U", "program": "dft", "energy_above_hull_meV_per_atom": 16, "magnetic_order": "antiferromagnetic"}, "notes_on_the_results": {"notes": ["They are fitted to E = −Σ J e·e over pairs of unit vectors, so a positive J favours parallel spins. There are 17 couplings, out to 6.5 Å, which take in those of longer bonds. Of the couplings, 8 are too small to tell from none, and taken as none. The fit misses the energies by 0.29 meV per spin, where those energies span 9.5 meV per spin. So large a misfit could hide weak couplings that matter, so the results are rough.", "All of one atom's couplings add up to: Fe1 −5.66, Fe2 +15.3 meV. In such a sum each counts as positive where it favours this order. In the model, parallel spins lie 5.6 meV per spin above this order, with the structure held.", "Cooled in UppASD, the model ends in a spiral or canted state, 1.1 meV per spin below this order. That gain is 17.8% of the cooled state's energy. In that state the Fe1–Fe2 pairs at 2.93 Å that are parallel in this order have a mean cosine of −0.06, and the Fe1–Fe1 pairs at 5.82 Å that are parallel in this order have a mean cosine of −0.50.", "In a classical Monte Carlo (UppASD) the cooled state orders at 44 K, against 59 K in mean field. Since that state isn't the collinear order that was calculated, neither of its temperatures is given as a value.", "The remaining notes are on the crystal's structure and ground state.", "The crystal's structure is within 0.1 Å of space group Fd-3m.", "The crystal's relaxation began in space group Fd-3m with 14 atoms in the primitive cell, and didn't keep that symmetry.", "The crystal lies 16 meV per atom above another structure of this formula, a measured one (COD 9000469) in space group Pnma.", "The lowest calculated mixture of competing phases rests on the fitted energy of Fe, with which that metal's compounds are usually off by 0.1 eV for each of its atoms, and seldom by over 0.3. Alloys and other metal-rich compounds of Fe are left out in r²SCAN+U, and one of them might lower the mixture."]}, "run_times": {"this_property": ["r²SCAN+U single point, 3 runs (28 atoms, 32 k-points, spin-polarised): 21 to 35 s each on 4 vCPUs (AMD EPYC), summing to 87 s.", "r²SCAN+U single point, 24 runs (spin-polarised): from 28 s (28 atoms, 32 k-points) to 2.9 min (56 atoms, 16 k-points) on 16 vCPUs (AMD EPYC), summing to 36 min.", "UppASD, classical Heisenberg Monte Carlo temperature scan with the model's ground state (8 spins and 84 couplings per cell, supercells of some thousands of spins): 26 s on 16 vCPUs (Intel Xeon).", "Together these used 9.7 vCPU-hours."]}}